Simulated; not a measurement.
{"formula": "Ca2HfZrN4", "space_group": "P2/m", "property": "effective masses", "method": {"name": "r²SCAN without spin–orbit coupling or phonons, as the bare bands' conductivity masses, averaged over each edge's carriers at 300 K", "program": "The DFT code and BoltzTraP2 26.3.1", "known_error": "In our tests against HSE06 with spin–orbit coupling, r²SCAN's mean masses were 8% off for the electrons of 12 semiconductors and 13% off for the holes of nine, which were mostly too light."}, "notes": ["A carrier's mass is the harmonic mean over directions.", "The distance to the next band is the least at one k-point, among the states within 0.1 eV of the edge.", "Coordinates of k are in the reciprocal axes of the conventional cell."], "values": {"electron_mass_mₑ": 0.33, "electron_masses_by_direction_mₑ": {"at 12° from [10−1]": 0.31, "along b": 0.33, "at 10° from [101]": 0.34}, "electron_density_of_states_mass_mₑ": 0.71, "effective_density_of_conduction_states_at_300_K_per_cm3": 1.5e+19, "conduction_bottom_at": "zone-boundary point k = (0.5, 0.5, −0.5)", "distance_to_the_next_conduction_band_eV": 0.01, "hole_mass_mₑ": 0.52, "hole_masses_by_direction_mₑ": {"along a": 0.42, "along b": 0.42, "normal to the ab plane": 0.98}, "hole_density_of_states_mass_mₑ": 0.86, "effective_density_of_valence_states_at_300_K_per_cm3": 2e+19, "valence_top_at": "Γ", "distance_to_the_next_valence_band_eV": 0.0}, "structure": {"cell": {"a": 5.706, "b": 3.294, "c": 5.904, "beta": 108.8}, "sites": [["Ca", "1a", 0, 0, 0], ["Ca", "1e", 0.5, 0.5, 0], ["Hf", "1f", 0, 0.5, 0.5], ["Zr", "1g", 0.5, 0, 0.5], ["N", "2m", 0.236, 0, 0.7137], ["N", "2n", 0.26, 0.5, 0.2859]], "relaxed_in": "r²SCAN", "starting_structure": "a calculated one from the Alexandria database"}, "ground_state": {"method": "r²SCAN", "program": "dft", "energy_above_hull_meV_per_atom": 1, "magnetic_order": "none"}, "notes_on_the_results": {"notes": ["The conduction band comes within 0.02 eV of its bottom at Γ too.", "Two bands meet at the valence top.", "The remaining notes are on the crystal's structure and ground state.", "At its size, the gap in r²SCAN is typically 20 to 40% too narrow, by our tests, and can be under half the real one."]}, "run_times": {"this_property": ["r²SCAN single point with band energies (8 atoms, 240 k-points, bands at 144 k-points): 24 s on 4 vCPUs (AMD EPYC).", "r²SCAN single point with band energies, 4 runs (8 atoms, 240 k-points): from 7 s (bands at 320 k-points) to 10 s (bands at 288 k-points) on 16 vCPUs (AMD EPYC), summing to 33 s.", "BoltzTraP2, band interpolation and Boltzmann transport (8 atoms, 5 bands, 657 irreducible k-points): 9 s on 4 vCPUs (AMD EPYC).", "Together these used 11 vCPU-minutes."]}}